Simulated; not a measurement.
{"formula": "CsSb(PO4)2", "space_group": "P-3", "property": "point defect", "of": {"defect": "W on Sb's site"}, "method": {"name": "r²SCAN supercell at one k-point, searched from several starting structures in PBEsol, corrected for its size, and set against HSE06's band edges", "program": "VASP 6.6.1, with our DFT code for the band edges and the permittivity, and pydefect 0.10.1 for the correction"}, "notes": ["Charges from +1 to −1 were calculated, in a supercell of 48 atoms whose images lie 9.7 Å apart. There, at one mean-value k-point, away from Γ, VASP relaxed nine defect structures with PBEsol, and then, with r²SCAN, the best at each charge that the defect held. A relaxation stops, often at its first step in the second functional, once it is predicted to gain under 4 meV more in the first or 8 meV in the second, and that gain is counted. One that runs out of steps may have up to 50 meV left. The size correction (after Kumagai and Oba) uses a static permittivity of 6.0 to 6.7 by axis.", "Only the nearest neighbours are listed, so longer bonds may be left out.", "Spin–orbit coupling is left out, though it is strong in the 5d shell of W, so any level or spin that involves that shell is less sure.", "The remaining notes are on the crystal's structure and ground state.", "The gap in r²SCAN is typically 20 to 30% too narrow, by our tests."], "caution": "Some of these results are doubtful; see the notes after them.", "values": {"stable_charges": null, "transition_levels": null}, "structure": {"cell": {"a": 4.851, "c": 9.269}, "sites": [["Cs", "1a", 0, 0, 0], ["Sb", "1b", 0, 0, 0.5], ["P", "2d", "1/3", "2/3", 0.3123], ["O", "2d", "1/3", "2/3", 0.1528], ["O", "6g", 0.0551, 0.3498, 0.3745]], "relaxed_in": "r²SCAN", "starting_structure": "a measured one from the Crystallography Open Database"}, "ground_state": {"method": "r²SCAN", "program": "our DFT code", "energy_above_hull_meV_per_atom": 0, "magnetic_order": "none"}, "notes_on_the_results": {"notes": ["The band edges are HSE06's, by our DFT code, 5.2 eV apart. Aligned by the mean electrostatic potential, HSE06's valence-band top lies 0.84 eV below r²SCAN's, and its conduction-band bottom 0.40 eV above r²SCAN's, whose gap is 4.00 eV with the supercell's settings. These values leave out spin–orbit coupling, which hardly changes the ground state's gap. Unless it is said below, a deep level stays put while those edges move, so its depth changes by that edge's shift.", "The defect's levels aren't settled, since at a charge of −1 the whole cell rearranged. Started from the same rearrangement, the perfect supercell gains nothing that matters in PBEsol, so the rearrangement is the defect's own, and reaches too far for this cell.", "The study goes on without counting those runs of the defect, so none of the numbers below is settled. That leaves no calculated state at a charge of −1, though one there may be stable. It may lie far lower, so any formation energy below may be far too high, and any charge beyond those that were calculated is a guess. As the Fermi level rises through the gap, the defect's charge goes from +1 to 0. (+1/0) lies 3.05 eV above the valence-band top and 2.19 eV below the conduction-band bottom. A missing state could only deepen the donor level.", "At a charge of +1, it has 6 O at 1.91 Å, where Sb had 6 O at 1.96 Å. At a charge of 0, with one unpaired electron and 87% of the atoms' spin on one W, it has 6 O at 1.95 Å, where Sb had 6 O at 1.96 Å.", "Formation energy, not settled: 0.49 eV with the Fermi level in mid-gap (−2.13 eV at the valence-band top and 0.92 eV at the conduction-band bottom), under the conditions of growth that favour the defect most, with chemical potentials, counted from the elements at 0 K, of −3.89 eV for W and −1.48 eV for Sb, in equilibrium with solid CsPO₃ from the Materials Project, solid SbPO₄ from the Materials Project and solid W₂O₃(PO₄)₂ from the Materials Project. Where the energy is below zero, the defect would form until it had moved the Fermi level.", "At a charge of 0 the defect can capture a hole from the valence-band top, which frees 3.05 eV. Its luminescence isn't settled, since its levels aren't, so these numbers are only for information. The atoms then move, by 1.6 amu^½ Å in mass-weighted distance, and give 0.92 eV to phonons, so the emission peaks at 2.13 eV. Of that relaxation, 0.44 eV is the correction for the cell's size, mostly for the ions' polarisation beyond it. The motion and its forces are only those within the cell. By the forces that set off that motion, the phonons' mean energy is 111 meV, and so the Huang–Rhys factor is 8.2. That makes the band 0.75 eV wide at half its height in the cold, and 0.76 eV at 300 K. The two states' parabolas cross 1.2 eV up, which is the classical barrier to capture without light. Any error in HSE06's gap passes into these energies.", "At a charge of −1 at least one starting structure didn't settle, or rearranged the whole cell, and is left out. Where W has a partly filled d or f shell, its levels are less sure, since r²SCAN misplaces such a shell.", "These further numbers aren't settled. A state at a charge of −1 isn't counted, since the whole cell rearranged. If it is counted, then by r²SCAN's own states, at +1, 0 and −1, (0/−1) lies 1.18 eV below the conduction-band bottom."], "on_the_method": {"known_error": "Twenty donors' levels were 0.15 eV from measured ones on average, but the seven deeper than 0.1 eV were 0.4 off and the worst 1.4; formation energies were 0.5 eV off for Schottky and Frenkel pairs, nearly all in halides, and a like calculation of neutral oxygen vacancies was 0.8 eV off."}}, "run_times": {"this_property": ["Our DFT code, r²SCAN single point (12 atoms, 75 k-points): 6 s on 4 vCPUs (AMD EPYC).", "Our DFT code, HSE06 single point with band energies (12 atoms, 32 k-points, bands at 1 k-point): 22 s on 16 vCPUs (AMD EPYC).", "Our DFT code, r²SCAN single point with band energies (12 atoms, 144 k-points, bands at 4 k-points): 9 s on 4 vCPUs (AMD EPYC).", "Our DFT code, r²SCAN DFPT Γ-point phonons, permittivity and Born charges with their ground state (12 atoms, 75 k-points, further k-points of its own for the field's response): 21 s on 16 vCPUs (AMD EPYC).", "pydefect, finite-size charge corrections, 11 runs: 2 to 3 s each on 4 vCPUs (AMD EPYC), summing to 27 s.", "Its runs, timed or not, include those on the perfect crystal, and any on an element, but not those behind its hull of competing phases."]}}